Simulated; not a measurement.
{"formula": "Cs2LaYSe4", "space_group": "P2/m", "property": "effective masses", "method": {"name": "r²SCAN+rVV10 without spin–orbit coupling or phonons, as the bare bands' conductivity masses, averaged over each edge's carriers at 300 K", "program": "The DFT code and BoltzTraP2 26.3.1", "known_error": "In our tests against HSE06 with spin–orbit coupling, r²SCAN's mean masses were 8% off for the electrons of 12 semiconductors and 13% off for the holes of nine, which were mostly too light."}, "notes": ["A carrier's mass is the harmonic mean over directions.", "The distance to the next band is the least at one k-point, among the states within 0.1 eV of the edge.", "Coordinates of k are in the reciprocal axes of the conventional cell.", "The remaining notes are on the crystal's structure and ground state.", "The gap in r²SCAN+rVV10 is typically 20 to 30% too narrow, by our tests."], "caution": "Some of these results are doubtful; see the notes after them.", "structure": {"cell": {"a": 7.512, "b": 4.334, "c": 8.688, "beta": 106.69}, "sites": [["Cs", "1a", 0, 0, 0], ["Cs", "1e", 0.5, 0.5, 0], ["La", "1f", 0, 0.5, 0.5], ["Y", "1g", 0.5, 0, 0.5], ["Se", "2m", 0.2418, 0, 0.6919], ["Se", "2n", 0.2809, 0.5, 0.3119]], "relaxed_in": "r²SCAN+rVV10", "starting_structure": "a calculated one from the Alexandria database"}, "values": {"electron_mass_mₑ": 0.55, "electron_masses_by_direction_mₑ": {"along b": 0.49, "at 8° from the normal to the bc plane": 0.54, "at 8° from c": 0.62}, "electron_density_of_states_mass_mₑ": 1.1, "effective_density_of_conduction_states_at_300_K_per_cm3": 2.9e+19, "conduction_bottom_at": "Γ", "distance_to_the_next_conduction_band_eV": 0.01, "hole_mass_mₑ": 0.95, "hole_masses_by_direction_mₑ": {"at 4° from a": 0.62, "along b": 0.8, "at 4° from the normal to the ab plane": 3.7}, "hole_density_of_states_mass_mₑ": 1.4, "effective_density_of_valence_states_at_300_K_per_cm3": 4.3e+19, "valence_top_at": "Γ", "distance_to_the_next_valence_band_eV": 0.0}, "ground_state": {"method": "r²SCAN+rVV10", "program": "dft", "energy_above_hull_meV_per_atom": 9, "magnetic_order": "none"}, "notes_on_the_results": {"notes": ["With spin–orbit coupling the conduction bottom is at the zone-boundary point k = (0.5, 0.5, −0.5), so the electrons' masses may differ from these."]}, "run_times": {"this_property": ["r²SCAN+rVV10 single point with band energies, 6 runs (8 atoms, 36 k-points): from 9 s (bands at 63 k-points) to 22 s (bands at 320 k-points) on 16 vCPUs (Intel Xeon), summing to 99 s.", "BoltzTraP2, band interpolation and Boltzmann transport (8 atoms, 6 bands, 672 irreducible k-points): 28 s on 4 vCPUs (AMD EPYC).", "Together these used 28 vCPU-minutes."]}}